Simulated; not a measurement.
{"material": "amorphous SiO₂/largely crystalline HfO₂ with an oxide layer of 50% B and 50% P", "family": "dipole layers between amorphous silica and largely crystalline hafnia", "design": {"dopant": "P", "codopant": "B", "share": 50}, "added_cations_1e14_per_cm2": {"B": 3.63, "P": 3.63}, "method": "Learned potentials made this structure. NEP89 quenched the two films, and PET-MAD relaxed them, and then, with every mass set to 25 u, melted the middle of the stack at 5000 K, held it at 3200 K for 4.5 ps, cooled it to 1400 K in 9 ps and then to 100 K, and relaxed it. r²SCAN at 500 eV (PAW, Γ point, dipole correction) then relaxed it for up to 12 steps, towards 0.12 eV/Å. Atoms tagged 0 stayed where the potentials put them, and those tagged 2 moved as one body. The undoped stacks' and crystalline oxides' values were calculated beforehand in the DFT code, with the same PAW files. A threshold shift is the vacuum step of a blank, which is the same stack with a layer of HfO₂, less this stack's. In trials with P alone, no chain of bonds joined the silica to the hafnia in 3 of 16 cells. The shift of such a cell is that of two separate faces with the oxide between them, and not of a bonded gate stack.", "check_against_measurements": "This method missed its check: for six elements, differences between mean shifts were 0.32 V off, where 0.25 was allowed and predicting no change gives 0.44. That supports a large change's direction, and not its size. The other quantities are unchecked. No measured shift was compared for B. No measured shift was compared for P.", "limits": "There is no silicon channel, gate metal or fixed charge, and the layer was put at the interface by hand. The potentials have no explicit long-range electrostatics. PET-MAD's energies favour large dipoles more than r²SCAN's do, so it probably exaggerates differences between layers. The slab's free faces can set its gap. The melt's height is fixed by an assumed volume for each oxide, which the added thickness mostly repeats.", "note": "This is one small glass. Its step scatters from glass to glass by 0.6 to 1.2 V, depending on the layer, so only the mean of many is a prediction. A state's shares are as the DFT code divides it among the atoms, and another division would give other shares.", "zero_of_the_shifts": "The blank only adds HfO₂ to HfO₂, which should shift nothing, yet its vacuum step lies 0.26 ± 0.05 V from that of the stack with no layer, for an unknown cause. So the zero of these shifts is unsure by about that much, and those from the blank were mostly more negative than the measured ones.", "threshold_shift_of_all_cells_V": {"mean": -0.343, "standard_error": 0.113, "cells": 126, "mean_from_the_stack_with_no_layer": -0.078}, "r2SCAN": {"vacuum_step_hafnia_less_silica_eV": 2.455, "slab_gap_eV": 1.624, "highest_filled_state_shares": {"O": 0.96, "Si": 0.0, "Hf": 0.04, "P": 0.0, "B": 0.0}, "lowest_empty_state_shares": {"O": 0.71, "Si": 0.27, "Hf": 0.0, "P": 0.01, "B": 0.0}, "threshold_shift_V": -4.378, "largest_force_left_eV_per_angstrom": 0.215, "dopants": {"B": {"effective_coordination_number": 2.92, "oxygen_bond_angstrom": 1.37, "share_of_its_oxygens_on_Si": 0.09, "share_of_its_oxygens_on_Hf": 0.73}, "P": {"effective_coordination_number": 3.85, "oxygen_bond_angstrom": 1.535, "share_of_its_oxygens_on_Si": 0.4, "share_of_its_oxygens_on_Hf": 0.47}}, "Si_O_Si_bridges": 43, "oxygens_on_one_Si": 10, "O_O_bonds": 0}, "structure_from_the_learned_potentials": {"cell_angstrom": [10.5, 10.5, 30.0], "elements": "O O O O O Si O Si O O O O Si O Si O Si O Si O O O O Si O Si Si Si O Si O O O Si O Si Si O Si Si O O Si O O Si O Si O O O O O O O Si Si O O O O Si O O O O O O Si O O Si O O O O Hf O Hf Hf Hf Hf O O O O O O O Hf O O O O O O Hf O Hf Hf O O O O O O Hf O O O O Hf O Hf O O O Hf O Hf O O O O Hf O O O O O Hf Hf Hf O O Hf Hf O O Hf O Hf Hf Hf O P B O B O O O P O B O P O O O P B O O O O O O", "tags": "111010001010100110011111111010010001111111010010001100111010000001000010112111222221212221211121221211112122112121212222221122122212111112112112111111111111111111111111", "positions_angstrom": [[5.363, 1.292, 10.481], [2.338, 7.91, 10.26], [5.955, 3.384, 11.86], [7.817, 4.798, 8.207], [9.603, 3.089, 12.198], [1.522, 1.25, 6.457], [5.402, 3.393, 7.95], [4.64, 0.647, 6.588], [7.259, 8.431, 12.068], [2.52, 8.545, 5.636], [4.22, 3.991, 10.035], [1.077, 5.396, 6.937], [4.97, 10.495, 9.583], [9.558, 6.74, 8.168], [8.636, 4.002, 7.051], [9.136, 1.195, 9.302], [2.508, 8.423, 11.785], [3.071, 0.876, 6.342], [10.462, 2.067, 8.81], [3.848, 7.694, 12.474], [1.253, 7.714, 12.592], [7.541, 6.886, 9.854], [2.505, 9.999, 12.066], [9.329, 4.644, 11.834], [10.233, 0.467, 11.47], [8.863, 9.887, 15.718], [7.303, 8.394, 10.416], [1.106, 8.886, 6.354], [7.886, 5.134, 12.384], [4.436, 5.568, 5.955], [0.708, 10.421, 5.894], [0.664, 2.566, 10.214], [4.964, 9.688, 5.954], [10.241, 6.297, 6.749], [1.336, 2.779, 5.851], [7.42, 9.847, 12.898], [4.777, 2.733, 10.957], [7.739, 0.447, 11.716], [2.742, 1.034, 12.597], [8.902, 0.218, 10.574], [0.586, 6.43, 14.612], [9.418, 5.005, 10.272], [2.011, 4.146, 6.483], [8.636, 9.237, 9.985], [1.316, 8.785, 7.98], [4.153, 4.334, 8.435], [1.333, 1.783, 12.841], [5.995, 3.208, 6.426], [0.04, 7.7, 5.971], [4.352, 5.691, 7.576], [0.174, 5.447, 12.396], [8.546, 9.84, 14.052], [7.597, 3.036, 6.32], [9.241, 5.176, 6.082], [3.392, 10.047, 9.653], [0.219, 2.003, 11.689], [6.463, 4.507, 12.889], [9.753, 3.099, 7.792], [2.572, 5.651, 13.083], [5.626, 4.54, 5.561], [3.855, 8.33, 7.875], [4.02, 8.399, 6.246], [4.667, 7.1, 5.51], [5.421, 1.825, 5.822], [1.115, 1.322, 8.002], [5.967, 9.221, 9.888], [2.792, 3.655, 7.836], [5.012, 0.698, 8.172], [2.661, 8.774, 8.898], [3.067, 4.83, 5.441], [3.496, 2.195, 11.784], [8.626, 5.834, 9.137], [2.001, 3.182, 20.057], [2.76, 9.941, 18.082], [2.108, 2.091, 24.557], [6.124, 5.68, 16.697], [4.052, 9.927, 20.017], [7.882, 4.102, 17.609], [7.358, 8.488, 24.13], [2.106, 5.902, 23.035], [0.358, 8.49, 24.133], [0.358, 3.238, 24.132], [7.358, 7.015, 22.742], [0.19, 3.876, 16.915], [0.357, 9.74, 22.548], [3.644, 5.597, 18.856], [0.358, 1.767, 22.743], [5.609, 7.343, 24.556], [0.358, 4.49, 22.55], [9.296, 2.614, 17.539], [9.106, 9.782, 24.504], [0.461, 6.319, 18.636], [2.58, 8.398, 20.286], [6.796, 3.974, 14.363], [9.107, 2.091, 24.556], [7.846, 8.946, 19.836], [3.858, 8.488, 24.134], [7.357, 1.766, 22.742], [6.362, 0.779, 17.235], [5.607, 5.902, 23.034], [9.104, 0.953, 20.927], [0.065, 8.963, 19.164], [5.663, 5.967, 20.973], [7.84, 1.356, 18.53], [2.107, 7.342, 24.559], [3.971, 7.94, 17.394], [5.607, 0.653, 23.032], [9.108, 7.341, 24.558], [5.506, 0.577, 20.993], [10.019, 3.537, 19.35], [3.856, 4.488, 22.551], [0.592, 9.997, 17.674], [7.357, 9.739, 22.547], [3.835, 6.751, 20.474], [3.856, 9.738, 22.549], [5.186, 8.297, 20.284], [2.105, 9.783, 24.507], [2.107, 0.653, 23.033], [0.358, 7.016, 22.743], [9.108, 0.654, 23.031], [5.608, 2.092, 24.557], [5.607, 4.534, 24.509], [7.401, 6.325, 18.676], [9.173, 6.663, 20.922], [7.358, 3.238, 24.133], [3.858, 1.766, 22.744], [5.632, 10.286, 18.701], [3.857, 7.015, 22.746], [7.355, 4.489, 22.549], [2.105, 4.533, 24.51], [7.309, 0.226, 20.176], [9.108, 5.902, 23.034], [7.246, 7.194, 20.43], [1.944, 6.033, 20.939], [5.668, 1.976, 14.324], [0.223, 6.806, 16.674], [4.045, 6.017, 17.001], [9.107, 4.532, 24.506], [5.1, 2.352, 17.281], [0.517, 7.426, 20.394], [5.608, 9.784, 24.506], [1.445, 4.433, 18.365], [0.192, 2.059, 20.423], [3.858, 3.238, 24.134], [2.242, 0.955, 20.751], [1.103, 6.311, 13.248], [2.884, 8.74, 17.407], [9.867, 8.697, 16.242], [3.966, 2.558, 17.953], [3.605, 0.725, 13.931], [7.434, 9.808, 16.372], [8.712, 6.195, 16.552], [3.987, 6.426, 13.386], [4.085, 6.683, 14.826], [6.738, 2.713, 14.936], [0.326, 1.301, 18.566], [5.062, 0.557, 14.433], [4.969, 10.477, 15.781], [2.055, 5.761, 16.717], [5.18, 5.616, 12.826], [7.534, 5.566, 17.352], [2.75, 2.048, 20.038], [9.769, 0.646, 16.327], [3.775, 1.817, 19.179], [1.698, 8.405, 16.763], [3.009, 3.405, 17.524], [7.535, 2.169, 15.829], [5.871, 10.173, 13.424]]}, "structure_after_r2SCAN": {"cell_angstrom": [10.5, 10.5, 30.0], "elements": "O O O O O Si O Si O O O O Si O Si O Si O Si O O O O Si O Si Si Si O Si O O O Si O Si Si O Si Si O O Si O O Si O Si O O O O O O O Si Si O O O O Si O O O O O O Si O O Si O O O O Hf O Hf Hf Hf Hf O O O O O O O Hf O O O O O O Hf O Hf Hf O O O O O O Hf O O O O Hf O Hf O O O Hf O Hf O O O O Hf O O O O O Hf Hf Hf O O Hf Hf O O Hf O Hf Hf Hf O P B O B O O O P O B O P O O O P B O O O O O O", "tags": "111010001010100110011111111010010001111111010010001100111010000001000010112111222221212221211121221211112122112121212222221122122212111112112112111111111111111111111111", "positions_angstrom": [[5.287, 1.316, 10.475], [2.323, 7.921, 10.249], [5.847, 3.406, 11.869], [7.817, 4.798, 8.207], [9.48, 3.118, 12.163], [1.522, 1.25, 6.457], [5.402, 3.393, 7.95], [4.64, 0.647, 6.588], [7.198, 8.508, 12.036], [2.52, 8.545, 5.636], [4.174, 3.997, 10.02], [1.077, 5.396, 6.937], [4.938, 10.507, 9.594], [9.558, 6.74, 8.168], [8.636, 4.002, 7.051], [9.133, 1.176, 9.228], [2.369, 8.43, 11.798], [3.071, 0.876, 6.342], [10.462, 2.067, 8.81], [3.689, 7.736, 12.528], [1.079, 7.722, 12.525], [7.524, 6.906, 9.812], [2.343, 10.021, 11.99], [9.205, 4.692, 11.896], [10.135, 0.506, 11.449], [8.769, 10.071, 15.631], [7.272, 8.41, 10.4], [1.106, 8.886, 6.354], [7.731, 5.149, 12.38], [4.436, 5.568, 5.955], [0.708, 10.421, 5.894], [0.607, 2.578, 10.218], [4.964, 9.688, 5.954], [10.241, 6.297, 6.749], [1.336, 2.779, 5.851], [7.288, 9.967, 12.822], [4.685, 2.736, 10.982], [7.622, 0.503, 11.575], [2.608, 1.033, 12.584], [8.839, 0.238, 10.52], [0.458, 6.61, 14.705], [9.372, 5.054, 10.322], [2.011, 4.146, 6.483], [8.605, 9.245, 9.947], [1.316, 8.785, 7.98], [4.153, 4.334, 8.435], [1.222, 1.818, 12.844], [5.995, 3.208, 6.426], [0.04, 7.7, 5.971], [4.352, 5.691, 7.576], [-0.003, 5.475, 12.547], [8.385, 10.087, 13.97], [7.597, 3.036, 6.32], [9.241, 5.176, 6.082], [3.354, 10.077, 9.608], [0.11, 2.04, 11.702], [6.293, 4.556, 12.909], [9.753, 3.099, 7.792], [2.402, 5.715, 13.154], [5.626, 4.54, 5.561], [3.855, 8.33, 7.875], [4.02, 8.399, 6.246], [4.667, 7.1, 5.51], [5.421, 1.825, 5.822], [1.115, 1.322, 8.002], [5.928, 9.227, 9.847], [2.792, 3.655, 7.836], [5.012, 0.698, 8.172], [2.661, 8.774, 8.898], [3.067, 4.83, 5.441], [3.381, 2.176, 11.749], [8.626, 5.834, 9.137], [1.825, 3.344, 19.912], [2.665, 10.085, 18.024], [1.95, 2.308, 24.58], [6.066, 5.875, 16.715], [3.875, 10.113, 20.054], [7.865, 4.258, 17.398], [7.2, 8.706, 24.152], [1.948, 6.119, 23.057], [0.199, 8.707, 24.155], [0.2, 3.455, 24.155], [7.2, 7.233, 22.764], [0.247, 3.586, 16.859], [0.199, 9.957, 22.57], [3.642, 5.844, 18.939], [0.2, 1.984, 22.765], [5.45, 7.561, 24.579], [0.2, 4.707, 22.572], [9.122, 2.668, 17.549], [8.947, 10.0, 24.526], [0.269, 6.199, 18.714], [2.342, 8.598, 20.271], [6.552, 4.048, 14.392], [8.948, 2.308, 24.578], [7.719, 9.081, 19.835], [3.7, 8.706, 24.156], [7.198, 1.983, 22.764], [6.237, 0.778, 17.239], [5.449, 6.119, 23.057], [8.933, 1.108, 20.938], [0.006, 8.642, 18.536], [5.516, 6.18, 20.996], [7.673, 1.434, 18.509], [1.949, 7.559, 24.581], [3.879, 8.057, 17.354], [5.448, 0.87, 23.054], [8.949, 7.559, 24.58], [5.335, 0.779, 20.989], [9.795, 3.531, 19.296], [3.697, 4.705, 22.574], [0.558, 10.169, 17.461], [7.199, 9.956, 22.569], [3.697, 6.976, 20.547], [3.697, 9.956, 22.571], [5.009, 8.52, 20.36], [1.947, 10.001, 24.529], [1.948, 0.87, 23.055], [0.2, 7.234, 22.766], [8.949, 0.871, 23.054], [5.449, 2.31, 24.579], [5.448, 4.751, 24.531], [7.325, 6.319, 18.767], [9.048, 6.841, 20.934], [7.199, 3.455, 24.155], [3.699, 1.983, 22.766], [5.462, 10.397, 18.72], [3.699, 7.232, 22.768], [7.197, 4.706, 22.572], [1.946, 4.75, 24.532], [7.143, 0.348, 20.233], [8.949, 6.12, 23.056], [7.132, 7.327, 20.465], [1.798, 6.207, 20.95], [5.436, 2.043, 14.282], [0.147, 7.177, 16.899], [3.947, 6.078, 17.086], [8.949, 4.749, 24.528], [4.983, 2.367, 17.124], [0.408, 7.479, 20.339], [5.45, 10.001, 24.528], [1.29, 4.487, 18.222], [0.042, 2.148, 20.435], [3.699, 3.455, 24.156], [2.166, 1.174, 20.698], [0.932, 6.398, 13.352], [2.852, 8.918, 17.282], [9.874, 8.939, 15.96], [3.941, 2.776, 17.852], [3.45, 0.682, 13.908], [7.392, 9.87, 16.362], [8.649, 6.483, 16.651], [3.832, 6.449, 13.427], [4.018, 6.685, 14.851], [6.51, 2.765, 14.937], [0.131, 1.197, 18.67], [4.93, 0.594, 14.387], [4.909, 10.438, 15.698], [1.879, 5.972, 16.811], [4.986, 5.634, 12.776], [7.477, 5.742, 17.361], [2.62, 2.244, 19.926], [9.65, 0.845, 16.242], [3.635, 2.044, 19.041], [1.74, 8.673, 16.474], [3.172, 3.83, 17.447], [7.335, 2.183, 15.762], [5.726, 10.286, 13.29]]}, "run_times": ["melt and quench of 2 cells with the learned potential PET-MAD, 64 runs (168 atoms): 2,124 to 6,098 s each on 4 vCPUs (AMD EPYC, Intel Xeon).", "r²SCAN relaxation, 128 runs (168 atoms): 118 to 1,279 s each on 16 vCPUs (AMD EPYC, Intel Xeon).", "HSE06 single point, 4 runs (168 atoms): 417 to 1,063 s each on 16 vCPUs (AMD EPYC, Intel Xeon)."]}